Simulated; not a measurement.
{"formula": "TlPb2LaBr8", "space_group": "P2/m", "property": "spin–orbit splittings at the band edges", "method": {"name": "r²SCAN with spin–orbit coupling", "program": "dft", "known_error": "In our tests on 11 semiconductors with no atom heavier than tellurium, r²SCAN's split-off energies were typically 5% under the measured ones (in Carrier and Wei, arXiv:cond-mat/0403409), while its gaps are usually too narrow, and its spin splittings have had only one test against measurement (Sakano et al., arXiv:1205.3005)."}, "notes": ["The bands, and so the gap, were made self-consistent with spin–orbit coupling, with no atom moved.", "The crystal has an inversion, which with time reversal keeps every level twofold, so no band's spins are split.", "The ground state's gap with the coupling is from another run, whose band edges were sought in another way.", "Coordinates of k are in the reciprocal axes of the conventional cell.", "The remaining notes are on the crystal's structure and ground state.", "Without spin–orbit coupling, the gap in r²SCAN+rVV10 of a halide of Tl or Pb is typically about 10% too narrow.", "With spin–orbit coupling a gap in r²SCAN+rVV10 is usually too narrow, so it needn't be nearer the real one than the gap without."], "values": {"r²SCAN_gap_without_the_coupling_eV": 3.05, "r²SCAN_gap_with_the_coupling_eV": 2.49, "valence_top_at": "near k = (0.1, 0.49, −0.07)", "conduction_bottom_at": "near k = (0.42, 0, 0.04)", "valence_spin_splitting_meV": 0, "valence_spin_splitting_coefficient_α_eV_Å": 0, "conduction_spin_splitting_meV": 0, "conduction_spin_splitting_coefficient_α_eV_Å": 0}, "structure": {"cell": {"a": 6.872, "b": 9.162, "c": 7.136, "beta": 90.55}, "sites": [["Tl", "1a", 0, 0, 0], ["Pb", "2l", 0.5, 0.2446, 0.5], ["La", "1b", 0, 0.5, 0], ["Br", "2m", 0.2554, 0, 0.6245], ["Br", "2n", 0.2378, 0.5, 0.6543], ["Br", "4o", 0.2599, 0.2719, 0.1451]], "relaxed_in": "r²SCAN+rVV10", "starting_structure": "a calculated one from the Alexandria database"}, "ground_state": {"method": "r²SCAN+rVV10", "program": "dft", "energy_above_hull_meV_per_atom": 91, "magnetic_order": "none"}, "notes_on_the_results": {"notes": ["Without the coupling, neither edge is a threefold level that lies clear of the other bands, so no split-off energy is given."]}, "run_times": {"this_property": ["r²SCAN single point, 2 runs (12 atoms): 16 s (24 k-points) and 37 s (96 k-points) on 4 vCPUs (Intel Xeon).", "r²SCAN single point with band energies, 2 runs (12 atoms, 24 k-points): 6 s (bands at 66 k-points) and 8 s (bands at 42 k-points) on 16 vCPUs (Intel Xeon).", "r²SCAN single point with band energies (12 atoms, 24 k-points, bands at 20 k-points): 28 s on 4 vCPUs (Intel Xeon).", "r²SCAN+SOC single point with band energies (12 atoms, 24 k-points, with a search for the band edges over many further k-points): 18 s on 16 vCPUs (Intel Xeon).", "Together these used 14 vCPU-minutes."]}}